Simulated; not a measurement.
{"subject": "BAs with Sn on 3.12% of the B sites (1.1×10²¹ cm⁻³)", "series": ["Dopants on 3.12% of the B sites of BAs (1.1×10²¹ cm⁻³)", "Sn on B in BAs"], "host": {"name": "BAs", "space_group": "F-43m", "conventional_vectors_ang": {"a": [4.784, 0.0, 0.0], "b": [0.0, 4.784, 0.0], "c": [0.0, 0.0, 4.784]}, "about": "Its lattice was relaxed beforehand in our DFT code, with r²SCAN.", "conduction_edge_at": "0.80 of the way from Γ to X", "valence_edge_at": "Γ"}, "cell": {"about": "One neutral dopant in a periodic cell with the undoped lattice, so the dopants form an ordered array, all of them substitutional, with no pairs, clusters or compensating defects. It doesn't show whether so much can be dissolved, or how much of it would be active in a real sample. In particular, one neutral dopant can't form a negative DX centre by taking another's electron.", "formula": "B31As32Sn", "nearest_dopants_apart_ang": 9.6, "vectors_ang": [[9.569, 0.0, 0.0], [0.0, 9.569, 0.0], [0.0, 0.0, 9.569]]}, "structure": {"method": "r²SCAN in VASP 6.6.1 (our patched build), on a k-mesh of 3×3×3, through Γ, with our own optimiser. PBEsol first relaxed 6 starts with no symmetry in a cell of 64 atoms: the dopant on its site, with its neighbours moved out or in, with a bond broken in either of two ways, and shaken. r²SCAN then relaxed the lowest few there, each with the symmetry that it nearly had, and the best once more with no symmetry and a bond stretched. A form with less symmetry is taken only if it's lower by about 0.03 eV. In r²SCAN, a dopant whose valence differs from the replaced atom's began with a moment, and unless one is given lost it, or was lower without it. A hybrid's own relaxation, which wasn't run, might trap a carrier that this leaves free.", "site": "B site, beside 4 As", "point_group": "-43m", "keeps_the_site's_symmetry": true, "dopant's_move_ang": 0.0, "bonds_ang": ["As 2.426", "As 2.426", "As 2.426", "As 2.426"], "the_replaced_atom's_bonds_ang": ["As 2.072", "As 2.072", "As 2.072", "As 2.072"], "atoms_near_the_dopant_ang": ["Sn 0.000 0.000 0.000", "As -1.401 1.401 -1.401", "As -1.401 -1.401 1.401", "As 1.401 1.401 1.401", "As 1.401 -1.401 -1.401", "B -0.003 2.449 2.449", "B 0.003 2.449 -2.449", "B 0.003 -2.449 2.449", "B -0.003 -2.449 -2.449", "B 2.449 -0.003 2.449", "B 2.449 0.003 -2.449", "B 2.449 2.449 -0.003", "B 2.449 -2.449 0.003", "B -2.449 0.003 2.449", "B -2.449 -0.003 -2.449", "B -2.449 2.449 0.003", "B -2.449 -2.449 -0.003", "As -1.196 1.196 3.594", "As -1.196 3.594 1.196", "As -1.196 -3.594 -1.196", "As -1.196 -1.196 -3.594", "As 1.196 1.196 -3.594", "As 1.196 3.594 -1.196", "As 1.196 -3.594 1.196", "As 1.196 -1.196 3.594", "As 3.594 1.196 -1.196", "As 3.594 -1.196 1.196", "As -3.594 1.196 1.196", "As -3.594 -1.196 -1.196"]}, "lattice_strain": {"method": "r²SCAN in VASP 6.6.1 (our patched build): the doped cell's stress, less the undoped cell's and corrected for the plane waves' cutoff and the forces left on its atoms, over the host's stiffness. This is the strain that would free the cell, to first order, averaged over the dopant's orientations. It includes the free carriers' own effect. The bands below are at the undoped lattice, and the gap's further change is the undoped host's under this strain, in r²SCAN.", "known_error": "Against measured lattices, for 17 dopants in Si, Ge, diamond, GaAs, GaSb and two oxides, the median error in the strain over the dopants' density was 0.25 Å³, or 9%, with every sign right, which passed our check. In those oxides, Nb's in SrTiO₃ was 1% too large, and Sn's in In₂O₃ 37% too small. It has no layered host.", "mean_linear_strain_percent": 0.929, "linear_strain_over_the_dopants'_density_ang3": 8.14, "gap's_further_change_eV": 0.029}, "bands": {"method": "Each method is a self-consistent run in VASP 6.6.1 (our patched build) on the structure above, with a Gaussian smearing of 0.08 eV and no spin–orbit coupling. Our own script unfolds its orbitals by projecting them on the host's Bloch states. A doped cell's band edge is where most of the weight of the host's edge state has gone, so the dopant's own states may lie in the gap beyond it. Where the dopant splits degenerate states, an edge or valley is the mean of those that fold onto one k-point of the cell. Changes are from the same cell with no dopant, and an edge's own shift is against the mean potential at the cores of the host's atoms beyond the dopant's neighbours. A share on an atom is that of the weight within all the atoms' spheres. Carriers count as free where over half of their orbital (or 35%, if that gives a whole number of them) lies on the host's few states nearest the edge, or nearly all on its nearest dozen, and the edge itself holds some. Two filled orbitals that share one such state evenly count as one. The plane waves reach 330 eV, with the PAW files As_GW, B_GW and Sn_d. The undoped host's Fermi surface for that many carriers comes from fine k-meshes of its primitive cell, in the same method, at 0 K, and gives the rigid bands' values. The unfolded band's shift and slope at 4 pairs of k-points then give the values with the dopant, and those with the same carriers in a uniform background in its place. Those points lie away from the array's Bragg planes, on HSE06's surface for the nearest of 0.5, 1, 2 or 3 carriers in the cell. An ordered array also slows an orbital just by mixing in the host's states that it folds nearby, as a random alloy wouldn't. So the slope is divided by that which the same mixture of up to 14 of the nearest would have in the rigid bands. The Fermi level and the edges keep the array's repulsion between those states, except among nearly level ones, whose mean is taken. The optical mass is ne²/ε₀ωp², with ωp unscreened, so a measured plasma edge lies lower by about √ε∞. It has no enhancement by phonons. None of these functionals has the carriers' dynamical screening, which narrows a real doped crystal's gap, and only the hybrid has part of their exchange. The array folds host states near the conduction edge onto each other, and the dopant's self-consistent potential mixes them. The scattering potential is the root-mean-square matrix element between those that first become nearly level, about 0.01 eV from the edge and 0.66 Å⁻¹ apart, times the cell's volume. Where a second band is nearly level at the same wavevector, the mean includes the element with it too, which may be zero by symmetry. In the Born approximation the rate of scattering between them goes as its square. It isn't a mobility, and says nothing of scattering between other states. It's left out where the dopant mixes them strongly with further levels.", "known_error": "The masses missed our check against measured plasma energies: for 10 pairs of host and dopant, HSE06's median error was 32%, and the meta-GGAs' 19 to 34%. In HSE06, Mo in In₂O₃ got no mass, and counts as a miss. P in Ge was within 1%, Sn in In₂O₃ about 10% too light, C in GaAs 45% too heavy, and Nb in SrTiO₃ 65% too light. Two labs' masses for Al in ZnO themselves differ by a factor of 1.8. The rise of the absorption edge, or of the Fermi level over the valence edge, missed our check: for 10 donors in oxides and GaN, HSE06's was always above the measured one, by a median of 0.24 eV, or 82%, and the meta-GGAs' by 0.23 to 0.29 eV. It had the right order in 39 of the 41 pairs of one lab's samples that differ by over 0.05 eV. The gap's narrowing by carriers missed our check: for Si in β-Ga₂O₃ and Zn in GaAs, HSE06 gave only about 12% of that inferred from measurements, and the meta-GGAs about 5%. In our tests on F in ZnO and Al in Si, a cutoff of 620 eV with finer grids moved the meta-GGAs' change of gap, Fermi level and mass by at most 1%. For Al in 54 atoms of Si, a finer k-mesh moved HSE06's by 3%, 1% and under 1%. The array's shape matters. For 147 dopants in two shapes of cell, scaled to one concentration, r²SCAN's change of gap differed by a median of 0.012 eV (28% of it), and for one in ten by over 0.04 eV, or more than its own size. Between two shapes of cell, for 120 donors and acceptors in r²SCAN, the dopant's effect on the Fermi level differed by a median of 0.006 eV (2% of its depth), and for one in ten by over 0.04 eV (9%). Its effect on the mass differed by under 4% of the mass for nine in ten.", "HSE06, a screened hybrid": {"k_mesh": "2×2×2, shifted off Γ", "spin": "It was run without spin.", "outcome": "Each dopant gives 1 free electron to the host's conduction band, or 1.1×10²¹ cm⁻³.", "undoped_gap_eV": 1.82, "gap_change_eV": -0.141, "conduction_edge": {"shift_eV": -0.132, "weight_kept_percent": 97, "on_the_dopant_percent": 5.3}, "valence_edge": {"shift_eV": 0.009, "weight_kept_percent": 96, "on_the_dopant_percent": 3.2}, "free_electrons": {"with_the_dopant": {"fermi_level_above_the_conduction_edge_eV": 0.282, "fermi_level_above_the_valence_edge_eV": 1.961, "optical_mass_in_electron_masses": 0.375, "unscreened_plasma_energy_eV": 2.05}, "undoped_in_a_uniform_background": {"gap_change_eV": -0.03, "fermi_level_above_the_conduction_edge_eV": 0.308, "optical_mass_in_electron_masses": 0.364, "unscreened_plasma_energy_eV": 2.08}, "undoped_with_rigid_bands": {"fermi_level_above_the_conduction_edge_eV": 0.307, "optical_mass_in_electron_masses": 0.366, "unscreened_plasma_energy_eV": 2.07, "states_at_the_fermi_level_per_eV_cm3": 6.7e+21}}, "band_at_the_fermi_surface": {"slope_over_the_undoped_band's": 0.97, "at_each_pair_of_k_points": [0.97, 0.99, 0.97, 0.97], "with_only_the_seven_nearest_put_down_to_the_array": 0.98, "with_the_array's_own_slowing": 0.88, "weight_kept_percent": 83, "on_the_dopant_percent": 7.8, "mostly_in_its_shell": "s", "on_the_replaced_atom_when_undoped_percent": 1.4}}, "r²SCAN, a meta-GGA": {"k_mesh": "6×6×6, shifted off Γ", "spin": "It was run without spin.", "outcome": "Each dopant gives 1 free electron to the host's conduction band, or 1.1×10²¹ cm⁻³.", "undoped_gap_eV": 1.364, "gap_change_eV": -0.111, "conduction_edge": {"shift_eV": -0.11, "weight_kept_percent": 97, "on_the_dopant_percent": 4.9}, "valence_edge": {"shift_eV": 0.002, "weight_kept_percent": 96, "on_the_dopant_percent": 3.0}, "free_electrons": {"with_the_dopant": {"fermi_level_above_the_conduction_edge_eV": 0.278, "fermi_level_above_the_valence_edge_eV": 1.531, "optical_mass_in_electron_masses": 0.374, "unscreened_plasma_energy_eV": 2.05}, "undoped_in_a_uniform_background": {"gap_change_eV": -0.01, "fermi_level_above_the_conduction_edge_eV": 0.301, "optical_mass_in_electron_masses": 0.37, "unscreened_plasma_energy_eV": 2.06}, "undoped_with_rigid_bands": {"fermi_level_above_the_conduction_edge_eV": 0.301, "optical_mass_in_electron_masses": 0.37, "unscreened_plasma_energy_eV": 2.06, "states_at_the_fermi_level_per_eV_cm3": 6.7e+21}, "rigid_bands'_change_with_spin_orbit_coupling": {"fermi_level's_depth_eV": 0.0, "optical_mass_percent": 0}}, "band_at_the_fermi_surface": {"slope_over_the_undoped_band's": 0.99, "at_each_pair_of_k_points": [0.95, 0.98, 1.01, 1.01], "with_only_the_seven_nearest_put_down_to_the_array": 1.0, "with_the_array's_own_slowing": 0.79, "weight_kept_percent": 85, "on_the_dopant_percent": 7.1, "mostly_in_its_shell": "s", "on_the_replaced_atom_when_undoped_percent": 1.4}}, "TASK, a meta-GGA made for band gaps": {"k_mesh": "6×6×6, shifted off Γ", "spin": "It was run without spin.", "outcome": "Each dopant gives 1 free electron to the host's conduction band, or 1.1×10²¹ cm⁻³.", "undoped_gap_eV": 1.574, "gap_change_eV": -0.131, "conduction_edge": {"shift_eV": -0.125, "weight_kept_percent": 96, "on_the_dopant_percent": 4.9}, "valence_edge": {"shift_eV": 0.007, "weight_kept_percent": 96, "on_the_dopant_percent": 2.9}, "free_electrons": {"with_the_dopant": {"fermi_level_above_the_conduction_edge_eV": 0.281, "fermi_level_above_the_valence_edge_eV": 1.723, "optical_mass_in_electron_masses": 0.36, "unscreened_plasma_energy_eV": 2.09}, "undoped_in_a_uniform_background": {"gap_change_eV": -0.02, "fermi_level_above_the_conduction_edge_eV": 0.313, "optical_mass_in_electron_masses": 0.345, "unscreened_plasma_energy_eV": 2.14}, "undoped_with_rigid_bands": {"fermi_level_above_the_conduction_edge_eV": 0.313, "optical_mass_in_electron_masses": 0.345, "unscreened_plasma_energy_eV": 2.14, "states_at_the_fermi_level_per_eV_cm3": 6.2e+21}}, "band_at_the_fermi_surface": {"slope_over_the_undoped_band's": 0.96, "at_each_pair_of_k_points": [0.96, 0.98, 0.95, 0.95], "with_only_the_seven_nearest_put_down_to_the_array": 0.97, "with_the_array's_own_slowing": 0.86, "weight_kept_percent": 78, "on_the_dopant_percent": 7.5, "mostly_in_its_shell": "s", "on_the_replaced_atom_when_undoped_percent": 1.4}, "scattering_potential_for_electrons_eV_ang3": 4.0}, "LAK, a meta-GGA made for gaps and bonding": {"k_mesh": "6×6×6, shifted off Γ", "spin": "It was run without spin.", "outcome": "Each dopant gives 1 free electron to the host's conduction band, or 1.1×10²¹ cm⁻³.", "undoped_gap_eV": 1.714, "gap_change_eV": -0.128, "conduction_edge": {"shift_eV": -0.115, "weight_kept_percent": 96, "on_the_dopant_percent": 5.2}, "valence_edge": {"shift_eV": 0.012, "weight_kept_percent": 96, "on_the_dopant_percent": 3.4}, "free_electrons": {"with_the_dopant": {"fermi_level_above_the_conduction_edge_eV": 0.265, "fermi_level_above_the_valence_edge_eV": 1.851, "optical_mass_in_electron_masses": 0.39, "unscreened_plasma_energy_eV": 2.01}, "undoped_in_a_uniform_background": {"gap_change_eV": -0.009, "fermi_level_above_the_conduction_edge_eV": 0.292, "optical_mass_in_electron_masses": 0.375, "unscreened_plasma_energy_eV": 2.05}, "undoped_with_rigid_bands": {"fermi_level_above_the_conduction_edge_eV": 0.292, "optical_mass_in_electron_masses": 0.374, "unscreened_plasma_energy_eV": 2.05, "states_at_the_fermi_level_per_eV_cm3": 6.6e+21}}, "band_at_the_fermi_surface": {"slope_over_the_undoped_band's": 0.96, "at_each_pair_of_k_points": [0.96, 0.98, 0.95, 0.95], "with_only_the_seven_nearest_put_down_to_the_array": 0.97, "with_the_array's_own_slowing": 0.88, "weight_kept_percent": 80, "on_the_dopant_percent": 7.6, "mostly_in_its_shell": "s", "on_the_replaced_atom_when_undoped_percent": 1.4}}, "agreement": "The methods agree on the number of free carriers. At the undoped lattice the gap narrows in HSE06, r²SCAN, TASK and LAK. Against the rigid bands', the optical mass changes by no more than 8% in HSE06, r²SCAN, TASK and LAK."}, "run_times": ["PBEsol relaxation of a doped cell in VASP, 6 runs (64 atoms): 181 to 337 s each on 8 vCPUs (AMD EPYC, Intel Xeon).", "r²SCAN relaxation of a doped cell in VASP (64 atoms): 356 s on 16 vCPUs (AMD EPYC).", "r²SCAN relaxation of a doped cell in VASP (64 atoms): 733 s on 32 vCPUs (AMD EPYC).", "r²SCAN bands of the doped cell in VASP (64 atoms): 442 s on 16 vCPUs (AMD EPYC).", "r²SCAN stress of the doped cell in VASP (64 atoms): 530 s on 8 vCPUs (AMD EPYC).", "r²SCAN stress of the undoped cell in VASP (64 atoms): 538 s on 8 vCPUs (AMD EPYC).", "r²SCAN bands of the undoped cell in VASP (64 atoms): 263 s on 16 vCPUs (AMD EPYC).", "r²SCAN bands of the undoped cell with carriers in a uniform background in VASP (64 atoms): 255 s on 16 vCPUs (AMD EPYC).", "TASK bands of the doped cell in VASP (64 atoms): 385 s on 16 vCPUs (AMD EPYC).", "TASK bands of the undoped cell in VASP (64 atoms): 239 s on 16 vCPUs (AMD EPYC).", "TASK bands of the undoped cell with carriers in a uniform background in VASP (64 atoms): 346 s on 16 vCPUs (AMD EPYC).", "LAK bands of the doped cell in VASP (64 atoms): 509 s on 16 vCPUs (AMD EPYC).", "LAK bands of the undoped cell in VASP (64 atoms): 350 s on 16 vCPUs (AMD EPYC).", "LAK bands of the undoped cell with carriers in a uniform background in VASP (64 atoms): 247 s on 16 vCPUs (AMD EPYC).", "HSE06 bands of the doped cell in VASP (64 atoms): 577 s on 32 vCPUs (AMD EPYC).", "HSE06 bands of the undoped cell in VASP (64 atoms): 746 s on 32 vCPUs (Intel Xeon).", "HSE06 bands of the undoped cell with carriers in a uniform background in VASP (64 atoms): 740 s on 32 vCPUs (AMD EPYC)."]}